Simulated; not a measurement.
{"fragment": "SiH2N(C(CH3)(NCH(CH3)2))(CH(CH3)2)", "formula": "SiC8H19N2", "face": "NiSi₂(111)", "about": "Part of a network of reactions for the thermal atomic layer deposition of NiSi2 on itself. The slab was cut from the crystal at rev-vdW-DF2's lattice (a = 5.437 Å), and is 10.9 Å thick, with its lowest 50% of atoms held and Si outermost. In rev-vdW-DF2 it had the lowest surface energy of 18 endings of 9 low-index faces that aren't polar, each in its smallest cell, at chemical potentials midway between those of the film's equilibria with its two neighbouring solids. In rev-vdW-DF2's tests of this slab with Cl, CO and an adatom, a finer k-mesh than the energies' moved an energy of adsorption by up to 0.02 eV (2.5%), a wider cell (where the site was the same) by 0.009 eV (1.1%), and more held layers by 0.01 eV (1.2%), where the percentages are of those energies' mean size.", "method": "Plane-wave PAW DFT. rev-vdW-DF2 made the structures and vibrations, from starts that learned potentials proposed, and r²SCAN+rVV10, optB88-vdW and RPBE are single points on those structures. optB88-vdW is close kin to rev-vdW-DF2, so their agreement shows little, and RPBE has no dispersion, so it binds large fragments too weakly. A star marks what is adsorbed. Each fragment is alone in its cell on a clean face, where a film that grows is crowded and rough. Energies are electronic, with no zero-point energy unless they say so. The slab is Ni48Si96, with its lowest 72 atoms held, in a cell of 1.54 nm² by 30 Å, with a dipole correction. Its k-mesh is 2×2 shifted for structures and 2×2 shifted for energies, which are extrapolated from a Gaussian smearing of 0.2 eV. Each energy had a search for lower electronic states. rev-vdW-DF2's also tested for a magnet, and the other methods have spin only where it found one. Free molecules and solids were relaxed in rev-vdW-DF2 too, in cells and meshes of their own, and each method has one cutoff for them and the slab. Atoms count as bonded within 1.22 times the sum of their covalent radii plus 0.1 Å, and hollows of different stacking aren't told apart. Wavenumbers are with the slab held still, so by the reduced mass the stretch of a bond to one of its atoms is too low, by up to about half where that atom is much the lighter.", "search": "The learned potential PET-MAD relaxed 112 starts, which were made by docking it at random sites. It then tried 96 changes to the lowest. Another learned potential relaxed 144 more starts. DFT relaxed 4 of the proposed structures.", "known_errors": ["Against 9 binding energies of H, O and small molecules on Ru, Rh and Ir, derived from measurements, the mean absolute error was 0.33 eV (29% of the mean size) in rev-vdW-DF2, 0.49 (43%) in r²SCAN+rVV10, 0.33 (29%) in optB88-vdW and 0.29 (25%) in RPBE. In rev-vdW-DF2, all of them were too strong. RPBE's error is mostly that of NH₃ and two alkanes, which it binds too weakly or not at all. In rev-vdW-DF2, 7 differences between them of over 0.2 eV (0.61 on average) were 25% off, and 100% had the right sign. So rev-vdW-DF2 missed our pass mark (0.2 eV and 25%, with differences under 50% off and 85% right in sign). Trends between faces are barely tested. No measured case had a halogen, a precursor or a large ligand, or was on Mo or a compound.", "A random 75 early fragments were searched again, about three times as hard and from another seed. In rev-vdW-DF2 that found a state over 0.1 eV lower (3% of a mean formation energy) in 6 of them, by at most 0.8 eV. The larger ones among them had had about 50 to 65 starts on PET-MAD, where later ones have 112."], "first_starts_that_became_something_else_on_PET-MAD": {"SiHN(C(CH3)(NCH(CH3)2))(CH(CH3)2)* + H*": 5, "CH3CH(CH3)NCCH3* + SiH2NCH(CH3)2*": 5, "iPr-amd* + SiH2*": 4, "SiH3N(C(CH3)(NC(CH3)2))(CH(CH3)2)*": 3, "others": 8}, "formation_energy_eV": {"reaction": "8 CH4(g) + 2 NH3(g) + SiH4(g) → SiH2N(C(CH3)(NCH(CH3)2))(CH(CH3)2)* + 11.5 H2(g)", "rev-vdW-DF2": 5.01, "r²SCAN+rVV10": 5.71, "optB88-vdW": 4.81, "RPBE": 8.65, "range": "3.84 eV, 64% of their mean size (0.90 eV without RPBE)", "signs": "agree"}, "in_rev-vdW-DF2": {"bonded": "N to 1 Si; Si to 1 Si", "bonds_to_the_slab_Å": {"N6–Si(s)": [1.84], "Si18–Si(s)": [2.34]}, "own_bonds_Å": {"C1–C5": 1.51, "C5–N6": 1.37, "N6–C7": 1.5, "C7–C9": 1.53, "C7–C13": 1.53, "C5–N17": 1.34, "N17–Si18": 1.84, "Si18–H19": 1.49, "Si18–H20": 1.5, "N17–C21": 1.5, "C21–C23": 1.53, "C21–C27": 1.52}, "bader_charge_e": -0.31, "bader_charges_e": {"C1": 0.01, "C5": 0.99, "N6": -1.37, "C7": 0.32, "C9": 0.02, "C13": 0.02, "N17": -1.38, "Si18": 1.86, "C21": 0.31, "C23": 0.03, "C27": 0.0}, "work_function_eV": {"clean": 4.74, "with_it": 3.47}, "largest_move_of_a_slab_atom_Å": 0.13, "poses_and_their_eV_above_it_on_the_structures_mesh": [["N to 1 Si; Si to 1 Si", 0.0], ["N to 1 Si; Si to 1 Ni and 1 Si", 0.16]], "structure_Å": "C1 0.00 0.00 3.34; H2 0.07 -0.12 4.43; H3 -0.02 1.06 3.08; H4 0.92 -0.42 2.89; C5 -1.17 -0.71 2.72; N6 -2.06 -0.01 1.95; C7 -2.83 1.13 2.55; H8 -3.31 1.61 1.67; C9 -3.95 0.57 3.42; H10 -4.57 1.39 3.81; H11 -4.60 -0.11 2.85; H12 -3.54 0.01 4.28; C13 -2.07 2.23 3.28; H14 -1.25 2.64 2.68; H15 -2.77 3.06 3.47; H16 -1.68 1.90 4.26; N17 -1.28 -2.04 2.85; Si18 -2.66 -3.02 2.14; H19 -3.79 -2.06 2.07; H20 -2.95 -4.02 3.22; C21 -0.26 -2.79 3.65; H22 0.68 -2.22 3.60; C23 -0.71 -2.87 5.11; H24 0.07 -3.36 5.71; H25 -0.91 -1.88 5.53; H26 -1.63 -3.47 5.19; C27 0.04 -4.16 3.06; H28 0.89 -4.61 3.60; H29 -0.81 -4.86 3.15; H30 0.32 -4.09 2.00; Si(s) -2.17 -0.10 0.11; Si(s) -2.22 -3.85 -0.01"}, "run_times": ["a search for a fragment's poses with the learned potential PET-MAD (174 atoms): 1,595 s on 16 vCPUs (Intel Xeon).", "relaxations with a learned potential, and not DFT (174 atoms): 48 s on one shared H100.", "rev-vdW-DF2 relaxation of a slab, 5 runs (144 to 174 atoms): 56 to 521 s each on 16 vCPUs (AMD EPYC, Intel Xeon).", "rev-vdW-DF2 single point on a slab, with a search for lower electronic states, 3 runs (144 to 174 atoms): 43 to 509 s each on 16 vCPUs (AMD EPYC).", "r²SCAN+rVV10 single point on a slab, with a search for lower electronic states, 2 runs (144 to 174 atoms): 229 to 382 s each on 16 vCPUs (AMD EPYC, Intel Xeon).", "optB88-vdW single point on a slab, with a search for lower electronic states, 2 runs (144 to 174 atoms): 49 to 116 s each on 16 vCPUs (AMD EPYC, Intel Xeon).", "RPBE single point on a slab, with a search for lower electronic states, 2 runs (144 to 174 atoms): 35 to 59 s each on 16 vCPUs (AMD EPYC).", "rev-vdW-DF2 force constants of an adsorbate by finite differences in the DFT code, 5 runs (174 atoms): 1,138 to 3,919 s each on 16 vCPUs (AMD EPYC, Intel Xeon)."]}